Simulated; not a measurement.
{"series": "Core levels after adsorption of compounds of Hf on amorphous SiO₂ with 4.1 F per nm²", "what_changes": "the ligands", "about": "These values are gathered from the members' own records, and the series may have further members that aren't given here. A pair of members is compared in the methods that have both. The methods disagree on it if two put it in opposite orders, each by more than any stated margin, and it's otherwise too close to tell if one is within that margin. Signs are counted likewise. A percentage is null where the mean size is within the margin. Agreement between methods doesn't show that they're right.", "quantities": [{"quantity": "Hf 4f7/2 binding energy from the clean face's vacuum level, in eV", "methods_and_checks": ["Plane-wave PAW DFT in VASP 6.6.1, as the difference of total energies with and without a core hole, corrected on a surface for the hole's periodic images. Each functional takes the same structure, which r²SCAN+rVV10 in our DFT code relaxed, mostly from a learned potential's proposal. Each element's binding energies are tied to one measured line, so the functionals' agreement on their size shows little, and it's their changes between members that test them. The runs have a frozen core, and on our test molecules r²SCAN's 2p shifts of Al, Si, P and S were on average 6 to 7% larger than all-electron PySCF's, by up to 0.6 eV, and some metals' were off by as large a share or more. A small shift whose initial- and final-state parts nearly cancel can be off by a larger one. A member with unlike atoms of an element gives the sort that its note names. Unless the quantity names an element, that atom can be of another element from one member to the next, as the one that binds comes first. Outside metals each face has its own zero, its vacuum level, so a change of binding energy between faces includes that of their potentials, and spectra wouldn't show it as it stands. Members can differ in their site and coverage, and their own records have the known errors."], "members": [{"member": "HfF4", "note": "4f7/2 of Hf in HfF4, bonded to 4 F, and to 2 O of the surface; its sort is unchecked against measurements", "r²SCAN": 23.92, "HSE06": 23.98, "PBEsol": 23.47}, {"member": "HfCl4", "note": "4f7/2 of Hf in HfCl4, bonded to 4 Cl, and to F of the surface; its sort is unchecked against measurements", "r²SCAN": 23.64, "HSE06": 23.65, "PBEsol": 23.21}, {"member": "Hf(OMe)4", "note": "4f7/2 of Hf in Hf(OMe)4, bonded to 4 O, and to O of the surface; its sort is unchecked against measurements", "r²SCAN": 22.53, "HSE06": 22.56, "PBEsol": 22.14}, {"member": "Hf(MeCp)2Me(OMe)", "note": "4f7/2 of Hf in Hf(MeCp)2Me(OMe), bonded to 11 C and O, and to F of the surface; its own record has a doubt; its sort is unchecked against measurements", "r²SCAN": 21.82, "HSE06": 21.71, "PBEsol": 21.56}, {"member": "HfCp(NMe2)3", "note": "4f7/2 of Hf in HfCp(NMe2)3, bonded to 3 N and 5 C, and to O of the surface; its sort is unchecked against measurements", "r²SCAN": 21.64, "HSE06": 21.61, "PBEsol": 21.32}, {"member": "Hf(NEtMe)4", "note": "4f7/2 of Hf in Hf(NEtMe)4, bonded to 4 N, and to O of the surface; its sort is unchecked against measurements", "r²SCAN": 21.23, "HSE06": 21.25, "PBEsol": 20.9}, {"member": "Hf(NEt2)4", "note": "4f7/2 of Hf in Hf(NEt2)4, bonded to 4 N, and to O of the surface; its sort is unchecked against measurements", "r²SCAN": 21.17, "HSE06": 21.19, "PBEsol": 20.83}], "agreement": {"margin": 0.1, "all methods": {"on_each_member's_sign": {"agree": 7, "disagree": 0}, "on_each_pair's_order": {"agree": 19, "disagree": 0, "too_close_to_tell": 2}}, "HSE06 against r²SCAN": {"on_each_member's_sign": {"agree": 7, "disagree": 0}, "on_each_pair's_order": {"agree": 19, "disagree": 0, "too_close_to_tell": 2}, "mean_difference": 0.0, "mean_absolute_difference_as_percent_of_the_mean_size": 0.2, "mean_absolute_difference_in_changes_between_members_as_percent_of_their_mean_size": 4.6}, "PBEsol against r²SCAN": {"on_each_member's_sign": {"agree": 7, "disagree": 0}, "on_each_pair's_order": {"agree": 20, "disagree": 0, "too_close_to_tell": 1}, "mean_difference": -0.36, "mean_absolute_difference_as_percent_of_the_mean_size": 1.6, "mean_absolute_difference_in_changes_between_members_as_percent_of_their_mean_size": 6.1}}}, {"quantity": "shift of the named atom's line from the free molecule's, in eV", "methods_and_checks": ["Plane-wave PAW DFT in VASP 6.6.1, as the difference of total energies with and without a core hole, corrected on a surface for the hole's periodic images. Each functional takes the same structure, which r²SCAN+rVV10 in our DFT code relaxed, mostly from a learned potential's proposal. Each element's binding energies are tied to one measured line, so the functionals' agreement on their size shows little, and it's their changes between members that test them. The runs have a frozen core, and on our test molecules r²SCAN's 2p shifts of Al, Si, P and S were on average 6 to 7% larger than all-electron PySCF's, by up to 0.6 eV, and some metals' were off by as large a share or more. A small shift whose initial- and final-state parts nearly cancel can be off by a larger one. A member with unlike atoms of an element gives the sort that its note names. Unless the quantity names an element, that atom can be of another element from one member to the next, as the one that binds comes first. Outside metals each face has its own zero, its vacuum level, so a change of binding energy between faces includes that of their potentials, and spectra wouldn't show it as it stands. Members can differ in their site and coverage, and their own records have the known errors."], "members": [{"member": "HfF4", "note": "4f7/2 of Hf in HfF4, bonded to 4 F, and to 2 O of the surface; counted from free HfF4's Hf bonded to 4 F; its sort is unchecked against measurements", "r²SCAN": -1.29, "HSE06": -1.29, "PBEsol": -1.38}, {"member": "HfCl4", "note": "4f7/2 of Hf in HfCl4, bonded to 4 Cl, and to F of the surface; counted from free HfCl4's Hf bonded to 4 Cl; its sort is unchecked against measurements", "r²SCAN": -0.63, "HSE06": -0.62, "PBEsol": -0.68}, {"member": "Hf(OMe)4", "note": "4f7/2 of Hf in Hf(OMe)4, bonded to 4 O, and to O of the surface; counted from free Hf(OMe)4's Hf bonded to 4 O; its sort is unchecked against measurements", "r²SCAN": 1.0, "HSE06": 1.01, "PBEsol": 0.94}, {"member": "Hf(MeCp)2Me(OMe)", "note": "4f7/2 of Hf in Hf(MeCp)2Me(OMe), bonded to 11 C and O, and to F of the surface; counted from free Hf(MeCp)2Me(OMe)'s Hf bonded to O and 11 C; its own record has a doubt; its sort is unchecked against measurements", "r²SCAN": 0.99, "HSE06": 1.02, "PBEsol": 0.94}, {"member": "HfCp(NMe2)3", "note": "4f7/2 of Hf in HfCp(NMe2)3, bonded to 3 N and 5 C, and to O of the surface; counted from free HfCp(NMe2)3's Hf bonded to 3 N and 5 C; its sort is unchecked against measurements", "r²SCAN": 1.2, "HSE06": 1.22, "PBEsol": 1.15}, {"member": "Hf(NEtMe)4", "note": "4f7/2 of Hf in Hf(NEtMe)4, bonded to 4 N, and to O of the surface; counted from free Hf(NEtMe)4's Hf bonded to 4 N; its sort is unchecked against measurements", "r²SCAN": 1.09, "HSE06": 1.12, "PBEsol": 1.04}, {"member": "Hf(NEt2)4", "note": "4f7/2 of Hf in Hf(NEt2)4, bonded to 4 N, and to O of the surface; counted from free Hf(NEt2)4's Hf bonded to 4 N; its sort is unchecked against measurements", "r²SCAN": 1.12, "HSE06": 1.15, "PBEsol": 1.06}], "agreement": {"margin": 0.1, "all methods": {"on_each_member's_sign": {"agree": 7, "disagree": 0}, "on_each_pair's_order": {"agree": 15, "disagree": 0, "too_close_to_tell": 6}}, "HSE06 against r²SCAN": {"on_each_member's_sign": {"agree": 7, "disagree": 0}, "on_each_pair's_order": {"agree": 15, "disagree": 0, "too_close_to_tell": 6}, "mean_difference": 0.0186, "mean_absolute_difference_as_percent_of_the_mean_size": 1.8, "mean_absolute_difference_in_changes_between_members_as_percent_of_their_mean_size": 1.4}, "PBEsol against r²SCAN": {"on_each_member's_sign": {"agree": 7, "disagree": 0}, "on_each_pair's_order": {"agree": 16, "disagree": 0, "too_close_to_tell": 5}, "mean_difference": -0.0586, "mean_absolute_difference_as_percent_of_the_mean_size": 5.6, "mean_absolute_difference_in_changes_between_members_as_percent_of_their_mean_size": 1.4}}}, {"quantity": "shift from the substrate's own line, of a surface atom that the species has changed, in eV", "methods_and_checks": ["Plane-wave PAW DFT in VASP 6.6.1, as the difference of total energies with and without a core hole, corrected on a surface for the hole's periodic images. Each functional takes the same structure, which r²SCAN+rVV10 in our DFT code relaxed, mostly from a learned potential's proposal. Each element's binding energies are tied to one measured line, so the functionals' agreement on their size shows little, and it's their changes between members that test them. The runs have a frozen core, and on our test molecules r²SCAN's 2p shifts of Al, Si, P and S were on average 6 to 7% larger than all-electron PySCF's, by up to 0.6 eV, and some metals' were off by as large a share or more. A small shift whose initial- and final-state parts nearly cancel can be off by a larger one. A member with unlike atoms of an element gives the sort that its note names. Unless the quantity names an element, that atom can be of another element from one member to the next, as the one that binds comes first. Outside metals each face has its own zero, its vacuum level, so a change of binding energy between faces includes that of their potentials, and spectra wouldn't show it as it stands. Members can differ in their site and coverage, and their own records have the known errors."], "members": [{"member": "HfF4", "note": "1s of surface O bonded to 2 Si, and to Hf of the species; its sort is unchecked against measurements", "r²SCAN": 0.4, "HSE06": 0.41, "PBEsol": 0.35}, {"member": "Hf(OMe)4", "note": "2p3/2 of surface Si bonded to 4 O, and to O of the species; its sort is unchecked against measurements", "r²SCAN": 0.01, "HSE06": 0.03, "PBEsol": -0.03}, {"member": "Hf(MeCp)2Me(OMe)", "note": "2p3/2 of surface Si bonded to 3 O and F, and to O of the species; its own record has a doubt; its sort is unchecked against measurements", "r²SCAN": -0.15, "HSE06": -0.16, "PBEsol": -0.2}, {"member": "HfCp(NMe2)3", "note": "2p3/2 of surface Si bonded to 4 O, and to N of the species; its sort is unchecked against measurements", "r²SCAN": -0.51, "HSE06": -0.5, "PBEsol": -0.52}, {"member": "Hf(NEtMe)4", "note": "2p3/2 of surface Si bonded to 4 O, and to N of the species; its sort is unchecked against measurements", "r²SCAN": -0.46, "HSE06": -0.44, "PBEsol": -0.48}, {"member": "Hf(NEt2)4", "note": "2p3/2 of surface Si bonded to 4 O, and to N of the species; its sort is unchecked against measurements", "r²SCAN": -0.48, "HSE06": -0.45, "PBEsol": -0.49}], "agreement": {"margin": 0.1, "all methods": {"on_each_member's_sign": {"agree": 5, "disagree": 0, "too_close_to_tell": 1}, "on_each_pair's_order": {"agree": 12, "disagree": 0, "too_close_to_tell": 3}}, "HSE06 against r²SCAN": {"on_each_member's_sign": {"agree": 5, "disagree": 0, "too_close_to_tell": 1}, "on_each_pair's_order": {"agree": 12, "disagree": 0, "too_close_to_tell": 3}, "mean_difference": 0.0133, "mean_absolute_difference_as_percent_of_the_mean_size": 5.0, "mean_absolute_difference_in_changes_between_members_as_percent_of_their_mean_size": 3.8}, "PBEsol against r²SCAN": {"on_each_member's_sign": {"agree": 5, "disagree": 0, "too_close_to_tell": 1}, "on_each_pair's_order": {"agree": 12, "disagree": 0, "too_close_to_tell": 3}, "mean_difference": -0.03, "mean_absolute_difference_as_percent_of_the_mean_size": 9.0, "mean_absolute_difference_in_changes_between_members_as_percent_of_their_mean_size": 5.4}}}, {"quantity": "O 1s binding energy from the clean face's vacuum level, in eV", "methods_and_checks": ["Plane-wave PAW DFT in VASP 6.6.1, as the difference of total energies with and without a core hole, corrected on a surface for the hole's periodic images. Each functional takes the same structure, which r²SCAN+rVV10 in our DFT code relaxed, mostly from a learned potential's proposal. Each element's binding energies are tied to one measured line, so the functionals' agreement on their size shows little, and it's their changes between members that test them. The runs have a frozen core, and on our test molecules r²SCAN's 2p shifts of Al, Si, P and S were on average 6 to 7% larger than all-electron PySCF's, by up to 0.6 eV, and some metals' were off by as large a share or more. A small shift whose initial- and final-state parts nearly cancel can be off by a larger one. A member with unlike atoms of an element gives the sort that its note names. Unless the quantity names an element, that atom can be of another element from one member to the next, as the one that binds comes first. Outside metals each face has its own zero, its vacuum level, so a change of binding energy between faces includes that of their potentials, and spectra wouldn't show it as it stands. Members can differ in their site and coverage, and their own records have the known errors."], "members": [{"member": "Hf(OMe)4", "note": "1s of O in Hf(OMe)4, bonded to C and Hf, and to Si of the surface; its sort is unchecked against measurements", "r²SCAN": 539.02, "HSE06": 539.05, "PBEsol": 539.07}, {"member": "Hf(MeCp)2Me(OMe)", "note": "1s of O in Hf(MeCp)2Me(OMe), bonded to C and Hf, and to Si of the surface; its own record has a doubt; its sort is unchecked against measurements", "r²SCAN": 538.62, "HSE06": 538.6, "PBEsol": 538.66}], "agreement": {"margin": 0.1, "all methods": {"on_each_member's_sign": {"agree": 2, "disagree": 0}, "on_each_pair's_order": {"agree": 1, "disagree": 0}}, "HSE06 against r²SCAN": {"on_each_member's_sign": {"agree": 2, "disagree": 0}, "on_each_pair's_order": {"agree": 1, "disagree": 0}, "mean_difference": 0.005, "mean_absolute_difference_as_percent_of_the_mean_size": 0.0, "mean_absolute_difference_in_changes_between_members_as_percent_of_their_mean_size": 12.5}, "PBEsol against r²SCAN": {"on_each_member's_sign": {"agree": 2, "disagree": 0}, "on_each_pair's_order": {"agree": 1, "disagree": 0}, "mean_difference": 0.045, "mean_absolute_difference_as_percent_of_the_mean_size": 0.0, "mean_absolute_difference_in_changes_between_members_as_percent_of_their_mean_size": 2.5}}}, {"quantity": "C 1s binding energy from the clean face's vacuum level, in eV", "methods_and_checks": ["Plane-wave PAW DFT in VASP 6.6.1, as the difference of total energies with and without a core hole, corrected on a surface for the hole's periodic images. Each functional takes the same structure, which r²SCAN+rVV10 in our DFT code relaxed, mostly from a learned potential's proposal. Each element's binding energies are tied to one measured line, so the functionals' agreement on their size shows little, and it's their changes between members that test them. The runs have a frozen core, and on our test molecules r²SCAN's 2p shifts of Al, Si, P and S were on average 6 to 7% larger than all-electron PySCF's, by up to 0.6 eV, and some metals' were off by as large a share or more. A small shift whose initial- and final-state parts nearly cancel can be off by a larger one. A member with unlike atoms of an element gives the sort that its note names. Unless the quantity names an element, that atom can be of another element from one member to the next, as the one that binds comes first. Outside metals each face has its own zero, its vacuum level, so a change of binding energy between faces includes that of their potentials, and spectra wouldn't show it as it stands. Members can differ in their site and coverage, and their own records have the known errors."], "members": [{"member": "Hf(OMe)4", "note": "1s of C in Hf(OMe)4, bonded to 3 H and O; its sort is unchecked against measurements", "r²SCAN": 292.36, "HSE06": 292.39, "PBEsol": 292.28}, {"member": "Hf(MeCp)2Me(OMe)", "note": "1s of C in Hf(MeCp)2Me(OMe), bonded to 3 H and O; its own record has a doubt; its sort is unchecked against measurements", "r²SCAN": 292.22, "HSE06": 292.27, "PBEsol": 292.09}, {"member": "HfCp(NMe2)3", "note": "1s of C in HfCp(NMe2)3, bonded to H, 2 C and Hf; its sort is unchecked against measurements", "r²SCAN": 290.43, "HSE06": 290.54, "PBEsol": 290.46}, {"member": "Hf(NEtMe)4", "note": "1s of C in Hf(NEtMe)4, bonded to 3 H and N; the mean of 3 at 291.31 and 1 at 291.53 in r²SCAN; its sort is unchecked against measurements", "r²SCAN": 291.36, "HSE06": 291.41, "PBEsol": 291.31}, {"member": "Hf(NEt2)4", "note": "1s of C in Hf(NEt2)4, bonded to 2 H, N and C; the mean of 7 at 291.14 and 1 at 291.74 in r²SCAN; its sort is unchecked against measurements", "r²SCAN": 291.22, "HSE06": 291.27, "PBEsol": 291.2}], "agreement": {"margin": 0.1, "all methods": {"on_each_member's_sign": {"agree": 5, "disagree": 0}, "on_each_pair's_order": {"agree": 10, "disagree": 0}}, "HSE06 against r²SCAN": {"on_each_member's_sign": {"agree": 5, "disagree": 0}, "on_each_pair's_order": {"agree": 10, "disagree": 0}, "mean_difference": 0.058, "mean_absolute_difference_as_percent_of_the_mean_size": 0.0, "mean_absolute_difference_in_changes_between_members_as_percent_of_their_mean_size": 3.3}, "PBEsol against r²SCAN": {"on_each_member's_sign": {"agree": 5, "disagree": 0}, "on_each_pair's_order": {"agree": 10, "disagree": 0}, "mean_difference": -0.05, "mean_absolute_difference_as_percent_of_the_mean_size": 0.0, "mean_absolute_difference_in_changes_between_members_as_percent_of_their_mean_size": 7.8}}}, {"quantity": "N 1s binding energy from the clean face's vacuum level, in eV", "methods_and_checks": ["Plane-wave PAW DFT in VASP 6.6.1, as the difference of total energies with and without a core hole, corrected on a surface for the hole's periodic images. Each functional takes the same structure, which r²SCAN+rVV10 in our DFT code relaxed, mostly from a learned potential's proposal. Each element's binding energies are tied to one measured line, so the functionals' agreement on their size shows little, and it's their changes between members that test them. The runs have a frozen core, and on our test molecules r²SCAN's 2p shifts of Al, Si, P and S were on average 6 to 7% larger than all-electron PySCF's, by up to 0.6 eV, and some metals' were off by as large a share or more. A small shift whose initial- and final-state parts nearly cancel can be off by a larger one. A member with unlike atoms of an element gives the sort that its note names. Unless the quantity names an element, that atom can be of another element from one member to the next, as the one that binds comes first. Outside metals each face has its own zero, its vacuum level, so a change of binding energy between faces includes that of their potentials, and spectra wouldn't show it as it stands. Members can differ in their site and coverage, and their own records have the known errors."], "members": [{"member": "HfCp(NMe2)3", "note": "1s of N in HfCp(NMe2)3, bonded to 2 C and Hf, and to Si of the surface; its sort is unchecked against measurements", "r²SCAN": 404.97, "HSE06": 405.08, "PBEsol": 405.09}, {"member": "Hf(NEtMe)4", "note": "1s of N in Hf(NEtMe)4, bonded to 2 C and Hf, and to Si of the surface; its sort is unchecked against measurements", "r²SCAN": 404.76, "HSE06": 404.89, "PBEsol": 404.88}, {"member": "Hf(NEt2)4", "note": "1s of N in Hf(NEt2)4, bonded to 2 C and Hf, and to Si of the surface; its sort is unchecked against measurements", "r²SCAN": 404.72, "HSE06": 404.86, "PBEsol": 404.85}], "agreement": {"margin": 0.1, "all methods": {"on_each_member's_sign": {"agree": 3, "disagree": 0}, "on_each_pair's_order": {"agree": 2, "disagree": 0, "too_close_to_tell": 1}}, "HSE06 against r²SCAN": {"on_each_member's_sign": {"agree": 3, "disagree": 0}, "on_each_pair's_order": {"agree": 2, "disagree": 0, "too_close_to_tell": 1}, "mean_difference": 0.127, "mean_absolute_difference_as_percent_of_the_mean_size": 0.0, "mean_absolute_difference_in_changes_between_members_as_percent_of_their_mean_size": 12.0}, "PBEsol against r²SCAN": {"on_each_member's_sign": {"agree": 3, "disagree": 0}, "on_each_pair's_order": {"agree": 2, "disagree": 0, "too_close_to_tell": 1}, "mean_difference": 0.123, "mean_absolute_difference_as_percent_of_the_mean_size": 0.0, "mean_absolute_difference_in_changes_between_members_as_percent_of_their_mean_size": 4.0}}}]}